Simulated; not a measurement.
{"formula": "Lu2Fe17", "space_group": "P6_3/mmc", "property": "orbital make-up of the electronic states", "method": {"name": "r²SCAN, with Löwdin's projections of the states", "program": "our DFT code", "known_error": "In our tests on 61 crystals, our DFT code and VASP agreed within 0.05 eV on a centre and 1 point on a share nine times in ten, but another choice of orbitals often changes a share by 10 to 60% of itself, and typically moves a centre by 0.1 eV, or by 0.3 for an early metal's d and 0.7 for a metal's p."}, "notes": ["Our DFT code projects the states on free atoms' orbitals, made orthogonal by Löwdin's method, and our own script averages over energy, so counts and shares are approximate.", "A shell's centre is the mean energy of the middle 80% of its filled states, over all its element's atoms, and its marks are the means around their 10% and 90% points. Its count includes its share of the bonds, so a formally empty shell has one too.", "Energies are from the Fermi level, and states are counted down to −12 eV, or −17 for Lu 5d. A shell may have gaps between its marks, so its centre is a mean and needn't be a level. Weight in a distant band can pull a mark far out, and the centre too.", "Densities of states are of both spins, and are converged to about 5%, except beside narrow peaks and in dips. Those at the Fermi level are averaged over about 0.1 eV, so beside a steep edge they take in its tail.", "The rest of the states lies in shells that aren't named, such as most elements' outer s, or in no orbital, as between the atoms. Most metals' empty p shells aren't projected on, so their neighbours' counts and shares take in part of that weight.", "The d shell of Lu is wide enough to take in part of the neighbours' states, so its weight in the filled states and at the Fermi level can be too high.", "r²SCAN puts Lu's filled 4f levels too high, so their centre is too shallow.", "These states are calculated without spin–orbit coupling, which would split Lu 4f.", "The remaining notes are on the crystal's structure and ground state.", "r²SCAN puts the magnetic metals Cr, Fe and Co too low in energy beside many of their compounds, so one that has been made can seem unstable, most of all where that element is among its competing phases.", "r²SCAN can give a metal moments that are too large, or that the real one lacks, and can choose the wrong order."], "values": {"filled_shells": {"Lu 5d": {"electrons_per_atom": 2.4, "centre_eV": -2.27, "lower_mark_eV": -4.9, "upper_mark_eV": -0.4}, "Lu 4f": {"electrons_per_atom": 14.0, "centre_eV": -4.25, "lower_mark_eV": -4.4, "upper_mark_eV": -4.1}, "Fe 3d": {"electrons_per_atom": 6.8, "centre_eV": -2.38, "lower_mark_eV": -4.3, "upper_mark_eV": -0.7}}, "states_at_the_fermi_level_per_eV_per_atom": 0.53, "mean_states_per_eV_per_atom_in_ranges_from_the_fermi_level": {"−1.5 to 0 eV": 1.42, "−0.3 to 0 eV": 0.75, "0 to 0.3 eV": 0.33, "0 to 1.5 eV": 0.66}, "shares_at_the_fermi_level_percent": {"Fe 3d": 74, "Lu 5d": 9, "the rest": 17}, "states_at_the_fermi_level_per_eV_per_atom_of_its_element": {"Lu 5d": 0.45, "Lu 4f": 0.005, "Fe 3d": 0.44}}, "structure": {"cell": {"a": 8.488, "c": 8.204}, "sites": [["Lu", "2b", 0, 0, 0.25], ["Lu", "2c", "1/3", "2/3", 0.25], ["Fe", "4f", "1/3", "2/3", 0.6053], ["Fe", "6g", 0.5, 0, 0], ["Fe", "12j", 0.3709, 0.0425, 0.25], ["Fe", "12k", 0.1655, 0.331, 0.0207]], "relaxed_in": "r²SCAN", "starting_structure": "a calculated one from the Materials Project"}, "ground_state": {"method": "r²SCAN", "program": "our DFT code", "energy_above_hull_meV_per_atom": 29, "magnetic_order": "ferromagnetic"}, "notes_on_the_results": {"notes": ["Within 1.5 eV of the Fermi level the density of states, per eV and atom and averaged over about 0.1 eV, is highest (2.02) at −1.45 eV. Within 1.5 eV of the Fermi level it is lowest (0.33) at +0.15 eV."]}, "run_times": {"this_property": ["Our DFT code, r²SCAN single point with density of states (38 atoms, 5×5×5 k-mesh, 648-point k-mesh for the density of states, spin-polarised): 9.4 min on 16 vCPUs (Intel Xeon)."]}}